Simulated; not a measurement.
{"formula": "Sr2YMn2AlO7", "space_group": "Ima2", "property": "magnetic ordering temperature, exchange couplings and magnons", "method": {"name": "r²SCAN linear response, with a classical Monte Carlo", "program": "The DFT code and UppASD 6.0.2", "known_error": "On insulators it came within a fifth of the measured ordering temperature for 10 of 16 in our first test, but within a quarter for only 3 of 11 in a second, where it gave 0.5 to 5 times the measured one."}, "notes": ["The spins are turned slightly, with all the electrons free to relax, and the energy is mapped on E = −Σ J e·e over pairs of unit vectors, so a positive J favours parallel spins.", "The magnons are from linear spin-wave theory without anisotropy.", "The response is on a k-mesh of 36 points, with 532 empty bands and a smearing of 0.05 eV.", "The response leaves out the U with which the crystal was relaxed.", "The Curie–Weiss temperature is much rougher than an ordering temperature, and can have the wrong sign where couplings compete.", "A coupling's neighbours are the number of such pairs that an atom of its first site has, on average.", "With the same couplings, quantum spins S would have mean-field and Curie–Weiss temperatures (S + 1)/S times as large as these classical ones.", "For Cr, Mn, Fe and Ni, r²SCAN's couplings are about 1.1 to 1.7 times too strong (judging by Alaei et al., arXiv:2504.15764). Classical spins order too low, which partly hides that in the temperature.", "The remaining notes are on the crystal's structure and ground state.", "In our tests on oxides of divalent Mn or Ni, the gap in r²SCAN with a U was mostly too narrow, by up to 1.8 eV.", "r²SCAN+U can choose the wrong magnetic order, or give one to a crystal that really has none."], "structure": {"cell": {"a": 21.863, "b": 5.818, "c": 5.625}, "sites": [["Sr", "8c", 0.1553, 0.0245, 0], ["Y", "4a", 0, 0, -0.0101], ["Mn", "8c", 0.0827, 0.502, 0.002], ["Al", "4b", 0.25, 0.5773, 0.9764], ["O", "4b", 0.25, 0.6821, 0.6758], ["O", "8c", 0.0634, 0.2081, 0.2146], ["O", "8c", 0.0729, 0.7006, 0.3021], ["O", "8c", 0.1805, 0.064, 0.5177]], "relaxed_in": "r²SCAN+U (U = 1.7 eV on Mn)", "starting_structure": "a calculated one from the Materials Project"}, "values": {"neel_temperature_K": 210, "mean_field_temperature_K": 395, "curie_weiss_temperature_K": -493, "model_keeps_the_order": true, "magnon_bandwidth_meV": 41, "fastest_magnon_speed_km_per_s": 15, "slowest_magnon_speed_km_per_s": 5.8, "mean_spins_with_what_they_induce_μB": {"Mn": 4.86}, "chief_couplings": [{"pair": "Mn–Mn", "distance_Å": 3.62, "neighbours": 1, "spins": "opposed", "J_meV": -36.3}, {"pair": "Mn–Mn", "distance_Å": 4.03, "neighbours": 2, "spins": "opposed", "J_meV": -21.0}, {"pair": "Mn–Mn", "distance_Å": 4.06, "neighbours": 2, "spins": "opposed", "J_meV": -17.6}, {"pair": "Mn–Mn", "distance_Å": 5.43, "neighbours": 4, "spins": "parallel", "J_meV": -2.6}, {"pair": "Mn–Mn", "distance_Å": 5.82, "neighbours": 2, "spins": "parallel", "J_meV": -0.7}, {"pair": "Mn–Mn", "distance_Å": 7.32, "neighbours": 1, "spins": "opposed", "J_meV": -0.8}]}, "ground_state": {"method": "r²SCAN+U", "program": "dft", "energy_above_hull_meV_per_atom": 49, "magnetic_order": "antiferromagnetic"}, "notes_on_the_results": {"notes": ["In this calculation it is an insulator.", "All of one atom's couplings add up to: Mn +102 meV. In such a sum each counts as positive where it favours this order. The model fades them out between 7 and 14 Å, and each sum is of the faded ones, though the chief couplings are given whole. In the model, parallel spins lie 115 meV per spin above this order, with the structure held.", "In the model this order is stable against every small turn, so no spiral, canting or other order lies lower."]}, "run_times": {"this_property": ["r²SCAN single point (52 atoms, 24 k-points, spin-polarised, light settings): 25 s on 16 vCPUs (AMD EPYC).", "r²SCAN single point with exchange couplings (52 atoms, 36 k-points, spin-polarised): 23 min on 32 vCPUs (AMD EPYC).", "UppASD, classical Heisenberg Monte Carlo temperature scan with the model's ground state and spin waves (8 spins and 496 couplings per cell, supercells of some thousands of spins): 54 s on 16 vCPUs (AMD EPYC).", "Together these used 13 vCPU-hours."]}}